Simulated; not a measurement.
{"formula": "YCu2Ge2", "space_group": "P4/nmm", "property": "optical response and colour of a metal", "method": {"name": "r²SCAN", "program": "dft", "known_error": "In our tests on 21 metals, its reflectance near 633 nm missed the measured one by 4 percentage points in the median, but by 19 to 28 in copper, TiN and AuAl₂, and in an earlier test by 38 in VN."}, "notes": ["The spectrum is that of independent particles, without local fields or spin–orbit coupling. The free electrons' damping isn't calculated, but taken as 0.1 eV. The transitions between bands are smeared by 0.1 eV, and their lifetimes, which would smooth peaks and dips, are left out.", "A reflectance is a flat surface's at normal incidence, and the colour is that of its mirror reflection in daylight. They and ε are means over polarisations. The film is free-standing and has that mean ε, and the sunlight is AM1.5G. The sphere is far smaller than the wavelength, and a value for a range is a mean over photon energy.", "r²SCAN puts the filled d bands of Cu too high, so any transitions from them begin too low, in a true metal by some tenths of an eV.", "The lowest plasmon is taken as the first energy at which ε₁ rises through zero with an ε₂ under 2, or under 5 if that zero is sharp. The strongest peak of energy loss can lie far higher. Over 8 eV ε₁ often grazes zero, so the plasmon can be many eV wide, and another zero could have counted. Its energy hasn't been tested against measurement."], "caution": "The crystal's structure or ground state is in some doubt; see the notes after the results.", "structure": {"origin_choice": 2, "cell": {"a": 4.085, "c": 10.056}, "sites": [["Y", "2c", 0.25, 0.25, 0.2445], ["Cu", "2a", 0.75, 0.25, 0], ["Cu", "2c", 0.25, 0.25, 0.6342], ["Ge", "2b", 0.75, 0.25, 0.5], ["Ge", "2c", 0.25, 0.25, 0.8676]], "relaxed_in": "r²SCAN", "starting_structure": "a calculated one from the Alexandria database"}, "values": {"unscreened_plasma_energy_of_free_electrons_eV": 4.97, "least_unscreened_plasma_energy_over_polarisations_eV": 4.49, "polarisation_of_plasmon_and_onset": "across c", "lowest_plasmon_eV": 15.6, "interband_onset_eV": null, "reflectance_percent": {"450 nm": 53, "550 nm": 52, "633 nm": 52, "650 nm": 52}, "permittivity_at_633_nm": {"ε1": 1.2, "ε2": 19}, "interband_ε2": {"0.5 eV": 67, "0.75 eV": 30, "1 eV": 22, "1.25 eV": 17, "1.5 eV": 19, "2 eV": 19, "3 eV": 14, "5 eV": 8.6}, "colour_CIELAB": {"L*": 77, "a*": 1, "b*": 0, "C*": 1}, "sunlight_absorbed_by_an_opaque_piece_percent": 40, "daylight_through_a_10_nm_film_percent": 24, "width_of_hyperbolic_range_eV": 0.0, "absorption_of_a_small_sphere_in_water_um2_per_um3": {"400 to 700 nm": 15, "700 to 1350 nm": 6.9}, "mean_interband_ε2_from_800_to_2500_nm": 27}, "ground_state": {"method": "r²SCAN", "program": "dft", "energy_above_hull_meV_per_atom": 47, "magnetic_order": "none"}, "notes_on_the_results": {"notes": ["The free electrons' plasma energy is 4.97 eV (5.2 across c and 4.5 along c). The plasmon is given for light polarised across c, where the crystal conducts best. That polarisation's ε₁ first rises through zero at 1.81 eV, but with an ε₂ of 18 that is too damped to count as a plasmon. The lowest zero that is sharp, or has little loss, is the plasmon at 15.60 eV.", "For light polarised across c, the ε₂ of the transitions between bands is already over 1 at 0.3 eV, the lowest energy that is looked at, so no onset is given. A clear window, in which it stays under 1 just above the plasmon, is looked for only where the plasmon lies under 5 eV.", "At 633 nm, depending on the polarisation, it reflects 53% across c and 50% along c, a contrast of 2 points by the unrounded values.", "The absorption of a small sphere of it in water has no strong, clear peak between 0.5 and 5 eV, but rises to 62 μm² per μm³ by 5 eV. The sphere's plasmon needs ε₁ near −3.5 and a small ε₂.", "From 3.38 eV to 4.16 eV, ε₁ is negative for one polarisation and positive for another, and that is the widest of several such stretches. But to count as hyperbolic it has to be larger in size than ε₂ in both, and no such range is 0.05 eV wide. Within that stretch it comes nearest at 3.96 eV, where ε is −3.1 + 9.3i across c and 0.90 + 11i along c.", "The remaining notes are on the crystal's structure and ground state.", "The crystal lies 47 meV per atom above another structure of this formula, one from the Materials Project in space group I4/mmm."]}, "run_times": {"this_property": ["r²SCAN single point with independent-particle optics (10 atoms, 384 k-points, 192-point k-mesh for the optics, 139 bands, k·p interpolation between the k-points): 2.2 min on 4 vCPUs (Intel Xeon)."]}}